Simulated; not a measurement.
{"formula": "Pd6Au5In", "space_group": "Cmmm", "property": "electric field gradients and quadrupole couplings", "method": {"name": "r²SCAN", "program": "our DFT code", "known_error": "These runs use's own PAW data, which differ from the ground state's."}, "notes": ["The gradients are for atoms at rest. Vzz is the tensor's principal value of largest size. A coupling is the size of eQVzz/h, for the isotope's tabulated quadrupole moment Q (Stone, IAEA, INDC(NDS)-0833, 2021). A site's number counts its element's sites in the structure's order.", "Spin–orbit coupling is left out, which can move the gradients at and beside Au and In. In our tests it moved some heavy elements' by next to nothing, and Bi's in Bi₂Se₃ by over half."], "caution": "Some of these results are doubtful; see the notes after them.", "structure": {"cell": {"a": 4.244, "b": 12.695, "c": 7.288}, "sites": [["Pd", "4k", 0, 0, 0.2556], ["Pd", "8n", 0, 0.3348, 0.2502], ["Au", "2b", 0.5, 0, 0], ["Au", "4i", 0, 0.1659, 0], ["Au", "4j", 0, 0.1697, 0.5], ["In", "2c", 0.5, 0, 0.5]], "relaxed_in": "r²SCAN", "starting_structure": "a guess, made by putting other elements into a known structure and scaling its cell"}, "values": {"sites": {"Pd1": {"Vzz_1e21_V_per_m2": -3.9, "asymmetry": 0.18, "isotope": "105Pd", "quadrupole_coupling_size_MHz": 62.2, "highest_NQR_line_MHz": 18.5}, "Pd2": {"Vzz_1e21_V_per_m2": 2.59, "asymmetry": 0.47, "isotope": "105Pd", "quadrupole_coupling_size_MHz": 41.4, "highest_NQR_line_MHz": 11.9}, "Au1": {"Vzz_1e21_V_per_m2": -2.46, "asymmetry": 0.41, "Vzz_axis": "along b", "isotope": "197Au", "quadrupole_coupling_size_MHz": 32.6, "highest_NQR_line_MHz": 16.8}, "Au2": {"Vzz_1e21_V_per_m2": 1.34, "asymmetry": 0.65, "Vzz_axis": "along b", "isotope": "197Au", "quadrupole_coupling_size_MHz": 17.8, "highest_NQR_line_MHz": 9.49}, "Au3": {"Vzz_1e21_V_per_m2": -2.08, "asymmetry": 0.04, "Vzz_axis": "along c", "isotope": "197Au", "quadrupole_coupling_size_MHz": 27.5, "highest_NQR_line_MHz": 13.7}, "In": {"Vzz_1e21_V_per_m2": -3.38, "asymmetry": 0.24, "isotope": "115In", "quadrupole_coupling_size_MHz": 63.0, "highest_NQR_line_MHz": 10.5}}}, "ground_state": {"method": "r²SCAN", "program": "our DFT code", "energy_above_hull_meV_per_atom": 1, "magnetic_order": "none"}, "notes_on_the_results": {"notes": ["At Au2, a coarser mesh of k-points changes the gradient by 7%.", "By Löwdin's projections in our DFT code, Au1's d orbitals hold 9.74 electrons, and dxy + dx²−y² − (dxz + dyz)/2 − dz² is 0.00, with z along the axis of Vzz; Au2's d orbitals hold 9.75 electrons, and dxy + dx²−y² − (dxz + dyz)/2 − dz² is 0.00, with z along the axis of Vzz; Au3's d orbitals hold 9.71 electrons, and dxy + dx²−y² − (dxz + dyz)/2 − dz² is −0.01, with z along the axis of Vzz. These counts move charge from anions to cations, so they compare only between sites with like neighbours, and to about 0.03 electron. A positive imbalance makes Vzz more positive, but uneven p orbitals, which aren't counted, often outweigh it.", "The gradient at Pd1 and Pd2 is what is left of large parts that cancel. In our repeats of gradients over 0.3 × 10²¹ V/m² that passed our other checks, our DFT code's and VASP's sizes differed by over a quarter at 3 of 36 sites of Pd.", "The gradient at Au1, Au2 and Au3 is less sure than the known error says. Those of linear gold(I) were 11 to 38% too small, and those of square-planar gold(III) up to 1.9 mm/s off, most of all where the measured one is near zero.", "At Pd1, Pd2 and In, a coarser mesh of k-points may change the gradient by up to a quarter, or by 0.04 × 10²¹ V/m² where it is small."]}, "run_times": {"this_property": ["Our DFT code, r²SCAN single point with electric field gradients (12 atoms, 900 k-points): 2.6 min on 4 vCPUs (Intel Xeon).", "Our DFT code, r²SCAN single point with electric field gradients on a coarser k-mesh as a check (12 atoms, 480 k-points): 47 s on 4 vCPUs (Intel Xeon).", "Our DFT code, r²SCAN single point (12 atoms, 480 k-points): 28 s on 16 vCPUs (Intel Xeon).", "Together these used 21 vCPU-minutes."]}}